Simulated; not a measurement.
{"formula": "V6O7F5", "space_group": "P1", "property": "band gap", "method": {"name": "HSE06, without phonons or spin–orbit coupling", "program": "dft", "known_error": "In our tests on seven magnetic oxides of Ti or V, HSE06's gap was 0.9 to 2.2 eV wider than the measured one."}, "notes": ["The least direct gap is taken within one spin.", "HSE06 can hold up moments and open a false gap in a compound that is really a metal, as many with one d electron or a mixed valence are.", "Coordinates of k are in the reciprocal axes of the conventional cell.", "The remaining notes are on the crystal's structure and ground state.", "r²SCAN+U can choose the wrong magnetic order, or give one to a crystal that really has none."], "values": {"band_gap_eV": 1.14, "gap_type": "indirect", "valence_top_at": "zone-boundary point k = (0, 0.5, 0)", "conduction_bottom_at": "Γ", "least_direct_gap_eV": 1.22, "least_direct_gap_at": "zone-boundary point k = (0, 0, 0.5)", "sizes_of_the_largest_moments_within_atomic_spheres_μB": {"V": 1.56}}, "structure": {"cell": {"a": 4.614, "b": 5.535, "c": 7.618, "alpha": 86.2, "beta": 88.44, "gamma": 87.89}, "sites": [["V", "1a", 0, 0, 0], ["V", "1a", 0.0038, 0.6653, 0.3478], ["V", "1a", 0.495, 0.5061, 0.0131], ["V", "1a", 0.5327, 0.8396, 0.6882], ["V", "1a", 0.5538, 0.19, 0.3407], ["V", "1a", 0.9645, 0.3351, 0.6778], ["O", "1a", 0.3063, 0.4661, 0.243], ["O", "1a", 0.3099, 0.7999, 0.916], ["O", "1a", 0.6988, 0.8774, 0.4433], ["O", "1a", 0.7078, 0.5324, 0.7874], ["O", "1a", 0.7117, 0.2071, 0.1143], ["O", "1a", 0.8025, 0.3737, 0.444], ["O", "1a", 0.811, 0.0382, 0.7779], ["F", "1a", 0.2048, 0.6336, 0.5827], ["F", "1a", 0.2068, 0.2979, 0.9012], ["F", "1a", 0.2049, 0.9714, 0.2467], ["F", "1a", 0.3082, 0.1449, 0.5742], ["F", "1a", 0.8071, 0.7051, 0.1142]], "relaxed_in": "r²SCAN+U (U = 1 eV on V)", "starting_structure": "a calculated one from the Materials Project"}, "ground_state": {"method": "r²SCAN+U", "program": "dft", "energy_above_hull_meV_per_atom": 27, "band_gap_eV": 0.15, "magnetic_order": "ferromagnetic"}, "notes_on_the_results": {"notes": ["Both edges belong to the majority spin."]}, "run_times": {"this_property": ["HSE06 single point with band energies, 2 runs (18 atoms, 40 k-points, spin-polarised): 83 s (bands at 7 k-points) and 84 s (bands at 6 k-points) on 16 vCPUs (AMD EPYC)."]}}